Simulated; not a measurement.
{"reaction": "Ti(NEt2)(OMe)3 → TiH(OMe)3 + EtN=CHMe", "what": "β-Hydride elimination from NEt2 in (diethylamido)trimethoxotitanium, in the gas", "ligands": {"NEt2": "diethylamido", "OMe": "methoxo"}, "about": "Each species is calculated as one uncharged molecule in vacuum, in its lowest form found, whatever its form in a real solid, liquid or vapour. Molecules are chosen to fill series, and some have never been made.", "series": ["β-Hydride elimination from NEt2 in M(NEt2)(OMe)3, in the gas", "β-Hydride elimination from X in Ti(OMe)3X, in the gas", "β-Hydride elimination from NEt2 in Ti(NEt2)Z3, in the gas"], "method": {"program": "The DFT code, in Gaussian basis sets, with all electrons and scalar relativity (X2C).", "structures": "Shapes, conformers and spins were searched with the learned potential OrbMol-v2. The lowest few of each spin were then relaxed in PBE0-D3(BJ), which also gave the harmonic vibrations. That used x2c-TZVPPall on C and H, and the energies' basis on other atoms.", "energies": "Single points on those structures, each with a search for lower electronic states, in x2c-TZVPPall (quadruple zeta from K on) with added diffuse functions, and with no counterpoise correction. Open shells are unrestricted, and so is a singlet where that lowers it. Each species has the spin that is lowest in ωB97M-V, which is the main method. ωB97M(2) is a double hybrid.", "CCSD(T)": "On restricted Hartree–Fock orbitals, in x2c-TZVPPall, plus MP2's change on going to x2c-QZVPPall with added diffuse functions. Hf to Hg instead have cc-pwCVTZ-PP and cc-pwCVQZ-PP, with core potentials. The valence is correlated, with any shells just under it, and the rest is frozen. It isn't extrapolated to a complete basis.", "thermal_terms": "An ideal gas at 1 bar, of rigid rotors with PBE0-D3(BJ)'s unscaled harmonic vibrations. The entropy of modes under about 100 cm⁻¹ is damped by Grimme's formula. Only one conformer counts, so entropies and free energies of floppy molecules are rough. All the methods share these terms, and the spin–orbit shift.", "charges_and_bond_orders": "Intrinsic charges and spin populations come from the DFT code's own form of intrinsic atomic orbitals, and bond orders are Wiberg–Mayer indices in similar orbitals.", "spin_orbit_coupling": "Only degenerate radicals' first-order lowering is counted, from their PBE0 orbitals, or for a free atom from the DFT code's built-in PBE atom."}, "check_against_measurements": "This kind of step is unchecked, as the check had no such case. On 16 measured enthalpies of reductive elimination (of H2, CH4, SiH4 or a halogen, mostly from groups 13 and 14), ωB97M-V is off by a mean of 11 kJ/mol (3.7%), and passes the marks that were set beforehand.", "check_of_the_search": "Of 139 random reactions that were searched again, with 2.5 times the effort and other random starts, 0 of 263 species and 2 of 32 saddles came out over 4 kJ/mol lower. The largest fall in a barrier was 41 kJ/mol (13%). The reaction enthalpies moved by a mean of 0.1 kJ/mol (0.04%). That leaves out 1 whose repeat hadn't ended.", "products_less_reactants": {"enthalpy_at_298_K_kJ_per_mol": {"ωB97M-V": 158.5, "PBE0-D3(BJ)": 174.4, "r²SCAN-D4": 173.4, "ωB97M(2)": 167.7, "CCSD(T)": 171.8}, "agreement": "The 5 values agree on its sign. They span 16 kJ/mol, or 10% of ωB97M-V's.", "its_parts_kJ_per_mol": {"ωB97M-V electronic energy": 176.5, "spin–orbit shift": 0.0, "PBE0-D3(BJ) zero-point energy": -17.8, "heating to 298 K": -0.1}, "PBE0-D3(BJ)_entropy_at_298_K_J_per_mol_K": 179, "ωB97M-V_Gibbs_energy_at_1_bar_kJ_per_mol": {"298 K": 105, "500 K": 66, "700 K": 27}, "D3(BJ)_dispersion's_part_of_PBE0's_value_kJ_per_mol": 23.5}, "barrier": {"path": "One step, in the reactant's spin, in which a hydrogen moves from the ligand's β carbon to the centre, through a four-membered ring. No other mechanism was searched, and one may be faster.", "search": "It's the lowest found in 48 tries with the learned potential OrbMol-v2, refined in PBE0-D3(BJ). It was followed downhill to both sides in PBE0-D3(BJ) too.", "check_against_measurements": "This reaction counts as unchecked, as the check had too few cases like it. A check on 9 measured activation energies (of β-hydride elimination from alkyls of B, Al and Ga, and of the decay of SiH4, Si2H6 and GeH4) missed its marks, as only 5 gave a saddle in PBE0. With ωB97M-V added for such saddles, 9 of the same cases give one, and ωB97M-V is off by a mean of 10 kJ/mol (6.3%), and most on Si2H6, whose saddle lies under its products. Its changes between like molecules are 83% off, and too few are clear for a verdict.", "from_the_separate_reactants_to_the_saddle_without_tunnelling": {"enthalpy_at_298_K_kJ_per_mol": {"ωB97M-V": 167.7, "PBE0-D3(BJ)": 178.3, "r²SCAN-D4": 169.3, "ωB97M(2)": 172.5, "CCSD(T)": 173.0}, "agreement": "The 5 values agree on its sign. They span 11 kJ/mol, or 6% of ωB97M-V's.", "its_parts_kJ_per_mol": {"ωB97M-V electronic energy": 183.4, "spin–orbit shift": 0.0, "PBE0-D3(BJ) zero-point energy": -12.8, "heating to 298 K": -2.9}, "PBE0-D3(BJ)_entropy_at_298_K_J_per_mol_K": -27, "ωB97M-V_Gibbs_energy_at_1_bar_kJ_per_mol": {"298 K": 176, "500 K": 178, "700 K": 180}, "D3(BJ)_dispersion's_part_of_PBE0's_value_kJ_per_mol": -2.5}, "saddle_in_PBE0-D3(BJ)": {"imaginary_wavenumber_cm⁻¹": 248, "breaking": [{"bond": "C–H", "length_Å": 2.008, "order": 0.15}, {"bond": "Ti–N", "length_Å": 2.308, "order": 0.3}], "forming": [{"bond": "Ti–H", "length_Å": 1.769, "order": 0.62}], "moving_hydrogen's_intrinsic_charge_e": -0.31, "centre's_intrinsic_charge_e": 1.38, "atoms_Å": "Ti 0.000 0.000 0.000; C 0.573 -3.886 -0.559; C -0.527 -3.149 0.172; N 0.035 -2.081 0.997; C -0.709 -1.657 1.960; C -0.192 -0.844 3.099; H 1.109 -3.200 -1.216; H 1.285 -4.320 0.144; H 0.156 -4.690 -1.168; H -1.228 -2.725 -0.554; H -1.090 -3.839 0.811; H -1.700 -2.099 2.117; H -1.441 -0.037 1.025; H -0.941 -0.133 3.443; H 0.014 -1.540 3.921; H 0.727 -0.323 2.844; C 2.848 -0.366 0.853; O 1.646 0.317 0.688; H 3.396 0.050 1.705; H 3.480 -0.263 -0.036; H 2.676 -1.433 1.036; C -1.482 2.656 -0.483; O -0.541 1.639 -0.444; H -1.885 2.771 -1.495; H -2.313 2.442 0.197; H -1.025 3.606 -0.188; C -0.331 -0.499 -2.913; O -0.134 -0.858 -1.581; H -1.160 -1.074 -3.339; H 0.568 -0.711 -3.501; H -0.564 0.568 -3.008"}}, "rates": {"method": "Transition-state theory for this one path, with no tunnelling or recrossing. It's capped where the step or its reverse would outrun the collisions of hard spheres 5 Å across. It's the forward rate alone, in the high-pressure limit, so a small molecule at a reactor's pressure can be far slower, and a surface far faster. The rates aren't checked against measurements, and an error of 10 kJ/mol changes one 8-fold at 300 °C. The methods share their entropies, whose error can be tenfold too, and isn't in the spread.", "200 °C": {"log10_of_the_rate_per_s": {"ωB97M-V": -6.7, "PBE0-D3(BJ)": -7.8, "r²SCAN-D4": -6.8, "ωB97M(2)": -7.2, "CCSD(T)": -7.3}, "spread_across_methods_in_powers_of_ten": 1.2, "in_ωB97M-V": {"set_by": "the saddle", "ΔH_kJ_per_mol": 167, "log10_of_the_prefactor_of_exp(−ΔH/RT)_per_s": 11.8}}, "300 °C": {"log10_of_the_rate_per_s": {"ωB97M-V": -3.3, "PBE0-D3(BJ)": -4.2, "r²SCAN-D4": -3.4, "ωB97M(2)": -3.7, "CCSD(T)": -3.7}, "spread_across_methods_in_powers_of_ten": 1.0, "in_ωB97M-V": {"set_by": "the saddle", "ΔH_kJ_per_mol": 167, "log10_of_the_prefactor_of_exp(−ΔH/RT)_per_s": 12.0}}, "400 °C": {"log10_of_the_rate_per_s": {"ωB97M-V": -0.8, "PBE0-D3(BJ)": -1.7, "r²SCAN-D4": -1.0, "ωB97M(2)": -1.2, "CCSD(T)": -1.2}, "spread_across_methods_in_powers_of_ten": 0.8, "in_ωB97M-V": {"set_by": "the saddle", "ΔH_kJ_per_mol": 167, "log10_of_the_prefactor_of_exp(−ΔH/RT)_per_s": 12.1}}}, "species": [{"species": "Ti(NEt2)(OMe)3", "name": "(diethylamido)trimethoxotitanium", "formula": "C7H19NO3Ti", "spin": "singlet", "starts_relaxed": {"by the learned potential": 72, "by DFT, until clearly higher": 2}, "in_PBE0-D3(BJ)": {"bonds_to_the_centre": [{"ligand": "NEt2", "count": 1, "distances_Å": {"Ti–N": 1.881}, "bond_order": 1.01, "relaxed_force_constant_N_per_m": 331, "ligand's_intrinsic_charge_e": -0.28}, {"ligand": "OMe", "count": 1, "distances_Å": {"Ti–O": 1.79}, "bond_order": 0.97, "relaxed_force_constant_N_per_m": 358, "ligand's_intrinsic_charge_e": -0.37}, {"ligand": "OMe", "count": 2, "distances_Å": {"Ti–O": 1.8}, "bond_order": 0.94, "relaxed_force_constant_N_per_m": 326, "ligand's_intrinsic_charge_e": -0.4}], "angles_degrees": {"N–Ti–O": [107, 108, 109], "O–Ti–O": [107, 112, 114]}, "centre's_charge_e": {"intrinsic": 1.45, "Bader": 2.26}, "dipole_moment_D": 0.69, "highest_filled_level_eV": -6.17, "orbital_gap_eV": 5.63, "zero_point_energy_kJ_per_mol": 691.3, "entropy_at_298_K_J_per_mol_K": 606, "strongest_harmonic_infrared_bands_[cm⁻¹,km/mol]": [[1169, 251], [1193, 578], [1204, 341], [1224, 279], [2998, 275]], "atoms_Å": "Ti 0.000 0.000 0.000; C -1.359 -3.598 -0.588; C -0.972 -2.747 0.613; N -1.249 -1.338 0.432; C -2.631 -0.941 0.627; C -3.012 -0.777 2.091; H -2.421 -3.501 -0.822; H -0.791 -3.293 -1.469; H -1.156 -4.654 -0.396; H -1.488 -3.119 1.508; H 0.097 -2.864 0.806; H -3.301 -1.664 0.144; H -2.804 0.009 0.107; H -4.060 -0.488 2.190; H -2.867 -1.706 2.645; H -2.392 -0.007 2.553; C 3.010 -0.563 0.463; O 1.636 -0.662 0.301; H 3.408 -1.504 0.856; H 3.269 0.237 1.164; H 3.502 -0.358 -0.494; C -0.958 2.744 0.898; O -0.388 1.479 0.950; H -1.031 3.106 -0.134; H -1.965 2.731 1.329; H -0.354 3.456 1.470; C -0.888 0.030 -2.902; O -0.236 0.416 -1.738; H -0.171 -0.365 -3.631; H -1.393 0.889 -3.357; H -1.637 -0.745 -2.703"}}, {"species": "TiH(OMe)3", "name": "hydridotrimethoxotitanium", "formula": "C3H10O3Ti", "spin": "singlet", "starts_relaxed": {"by the learned potential": 32, "by DFT, until clearly higher": 1}, "in_PBE0-D3(BJ)": {"bonds_to_the_centre": [{"ligand": "H", "count": 1, "distances_Å": {"Ti–H": 1.7}, "bond_order": 0.84, "relaxed_force_constant_N_per_m": 171, "ligand's_intrinsic_charge_e": -0.31}, {"ligand": "OMe", "count": 3, "distances_Å": {"Ti–O": 1.771}, "bond_order": 1.03, "relaxed_force_constant_N_per_m": 388, "ligand's_intrinsic_charge_e": -0.34}], "angles_degrees": {"H–Ti–O": [105], "O–Ti–O": [114]}, "centre's_charge_e": {"intrinsic": 1.35, "Bader": 2.19}, "dipole_moment_D": 2.7, "highest_filled_level_eV": -7.74, "orbital_gap_eV": 7.01, "zero_point_energy_kJ_per_mol": 345.5, "entropy_at_298_K_J_per_mol_K": 454, "strongest_harmonic_infrared_bands_[cm⁻¹,km/mol]": [[696, 357], [1208, 1349], [1744, 318], [3015, 270], [3088, 175]], "atoms_Å": "Ti 0.000 0.000 0.000; H -0.875 -1.439 -0.230; C 0.208 0.537 3.047; O -0.182 0.360 1.725; H 0.088 1.584 3.340; H 1.255 0.252 3.191; H -0.414 -0.078 3.703; C -1.522 2.304 -1.411; O -0.788 1.175 -1.065; H -0.889 3.020 -1.943; H -2.351 2.022 -2.066; H -1.933 2.793 -0.522; C 2.817 -0.372 -1.242; O 1.656 -0.406 -0.479; H 2.678 0.231 -2.144; H 3.640 0.053 -0.660; H 3.095 -1.387 -1.541"}}, {"species": "EtN=CHMe", "name": "N-ethylethanimine", "formula": "C4H9N", "smiles": "CC=NCC", "spin": "singlet"}], "run_times": ["search over shapes, conformers and spins, with the learned potential OrbMol-v2, 3 runs (14 to 31 atoms): 39 to 663 s each on 4 vCPUs (AMD EPYC).", "PBE0-D3(BJ) relaxations and vibrations, in the DFT code (31 atoms): 695 s on 16 vCPUs (AMD EPYC).", "single points in four functionals, with PBE0's charges and bond orders, in the DFT code, 2 runs (31 atoms): 197 to 281 s each on 16 vCPUs (AMD EPYC).", "PBE0-D3(BJ) relaxations and vibrations, in the DFT code (17 atoms): 99 s on 8 vCPUs (AMD EPYC).", "single points in four functionals, with PBE0's charges and bond orders, in the DFT code (17 atoms): 61 s on 8 vCPUs (AMD EPYC).", "PBE0-D3(BJ) relaxations and vibrations, in the DFT code (14 atoms): 23 s on 4 vCPUs (AMD EPYC).", "single points in four functionals, with PBE0's charges and bond orders, in the DFT code (14 atoms): 47 s on 4 vCPUs (AMD EPYC).", "CCSD(T) in a triple-zeta basis, and MP2 in a quadruple-zeta one, in the DFT code, 2 runs (31 atoms): 69 to 74 s each on one H200.", "CCSD(T) in a triple-zeta basis, and MP2 in a quadruple-zeta one, in the DFT code, 2 runs (14 to 17 atoms): 19 to 211 s each on 16 vCPUs (AMD EPYC).", "search for the saddle point, with the learned potential OrbMol-v2 (31 atoms): 1,506 s on 4 vCPUs (AMD EPYC).", "PBE0-D3(BJ) saddle search and vibrations, in the DFT code (31 atoms): 747 s on 16 vCPUs (AMD EPYC)."]}